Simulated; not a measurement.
{"formula": "Ta2AuAl3", "space_group": "P6_3/mmc", "property": "Mössbauer parameters", "of": {"nucleus": "197Au"}, "method": {"name": "r²SCAN", "program": "dft", "known_error": "Those of linear gold(I) were 11 to 38% too small, and those of square-planar gold(III) up to 1.9 mm/s off, most of all where the measured one is near zero."}, "notes": ["Spin–orbit coupling is left out, which can move the gradients at and beside Ta and Au. In our tests it moved some heavy elements' by next to nothing, and Bi's in Bi₂Se₃ by over half.", "The line was fitted to shifts from −1.47 to +2.45 mm/s, so one outside that range may be further off."], "structure": {"cell": {"a": 5.187, "c": 8.117}, "sites": [["Ta", "4f", "1/3", "2/3", 0.0723], ["Au", "2a", 0, 0, 0], ["Al", "6h", 0.8271, 0.6542, 0.25]], "relaxed_in": "r²SCAN", "starting_structure": "a calculated one from the Alexandria database"}, "values": {"sites": {"Au": {"isomer_shift_mm_per_s": null, "quadrupole_splitting_mm_per_s": 0.62, "Vzz_1e21_V_per_m2": 5.82, "asymmetry": 0, "Vzz_axis": "along c"}}}, "ground_state": {"method": "r²SCAN", "program": "dft", "energy_above_hull_meV_per_atom": 0, "magnetic_order": "none"}, "notes_on_the_results": {"notes": ["The parameters are for atoms at rest. Velocities are for the γ ray of 77.3 keV. The splitting has the sign of eQVzz, for the ground level's tabulated quadrupole moment Q of +547 mb (Stone, IAEA, INDC(NDS)-0833, 2021).", "At Au the isomer shift comes out as +3.91 mm/s.", "By Löwdin's projections in the DFT code, Au's d orbitals hold 9.49 electrons, and dxy + dx²−y² − (dxz + dyz)/2 − dz² is +0.03, with z along the axis of Vzz. These counts move charge from anions to cations, so they compare only between sites with like neighbours, and to about 0.03 electron. A positive imbalance makes Vzz more positive, but uneven p orbitals, which aren't counted, often outweigh it.", "The isomer shift is against a source in Pt, from the density at the nucleus by a straight line that is fitted to the measured shifts of 12 sites. It misses those by nearly a fifth of their range, so the shift isn't given as a value."]}, "run_times": {"this_property": ["r²SCAN single point with electric field gradients (12 atoms, 1,152 k-points): 69 s on 4 vCPUs (Intel Xeon).", "r²SCAN single point with electric field gradients on a coarser k-mesh as a check (12 atoms, 600 k-points): 41 s on 4 vCPUs (Intel Xeon).", "r²SCAN single point (12 atoms, 600 k-points): 18 s on 4 vCPUs (AMD EPYC).", "Together these used 8.5 vCPU-minutes."]}}